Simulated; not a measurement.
{"formula": "CuMn3O8", "space_group": "R-3m", "property": "relaxed structure and formation energy", "method": {"name": "r²SCAN+U (U = 3 eV on Cu and 1.7 eV on Mn)", "program": "dft", "known_error": "On oxides, oxysalts and halides of mono- and divalent Cu in our tests, each left out of the fit of its elements' energies, it missed measured formation enthalpies by 0.02 eV per atom on average. Its competing phases and elements may have used any of our builds. Put on one zero, their energies agreed within 0.13 meV per atom in nine of ten, but about one magnetic run in fifty ended in another state."}, "notes": ["A learned potential took the relaxation's first steps, and DFT finished it. No distortion of lower symmetry was looked for, except any that an order of spins or orbitals brings, so the crystal may be unstable against one.", "The hull is built from a list of measured and predicted phases of these elements, in the same method. Most of those were relaxed by a learned potential and then loosely by DFT, which in a few left the potential's cell as it was.", "The energies of the metals with a U, and of O₂, F₂ and Cl₂, each have a shift that is fitted to measured formation enthalpies.", "A label such as O1 counts that element's sites, in the structure's order.", "The formation energy is relative to Cu's fitted energy, Mn's fitted energy and O₂'s fitted energy.", "The relaxed crystal is itself among the listed phases, one from the Materials Project.", "r²SCAN+U can choose the wrong magnetic order, or give one to a crystal that really has none."], "caution": "Some of these results are doubtful; see the notes after them.", "values": {"formation_energy_eV_per_atom": -1.336, "energy_above_hull_meV_per_atom": 176, "band_gap_eV": 0.0, "states_at_fermi_level_per_eV_per_atom": 0.03, "unenhanced_sommerfeld_coefficient_mJ_per_K2_per_mol_of_atoms": 0.07, "density_g_per_cm3": 4.49, "volume_Å3_per_atom": 10.98, "magnetic_order": "antiferromagnetic", "kind_of_order_is_decided_in_this_method": true, "net_moment_μB_per_formula_unit": 0.0, "dimensions_of_bonding": 3, "is_polar": false, "nearest_neighbours_Å": {"Mn–O": 1.9, "Cu–O": 1.95}, "neighbours": {"Cu": "6 O at 1.95 Å [CuO₆ octahedron, angles 82 to 98°]", "Mn": "6 O (4 at 1.90 and 2 at 1.91 Å) [MnO₆ octahedron, angles 83 to 97°]", "O1": "3 Mn at 1.91 Å", "O2": "2 Mn at 1.90 Å and 1 Cu at 1.95 Å"}, "shortest_distances_of_other_pairs_Å": {"Mn–Mn": 2.84, "Cu–Mn": 2.87}, "lowest_mixture_of_other_formulas": [{"formula": "MnO2", "space_group": "P4_2/mnm", "share_of_atoms": 0.75, "formation_energy_eV_per_atom": -1.836, "structure_is_from": "the Materials Project"}, {"formula": "CuO", "space_group": "C2/c", "share_of_atoms": 0.167, "formation_energy_eV_per_atom": -0.813, "structure_is_from": "the Materials Project"}, {"formula": "O2", "share_of_atoms": 0.083}], "energy_above_that_mixture_meV_per_atom": 176}, "structure": {"cell": {"a": 5.685, "c": 14.115}, "sites": [["Cu", "3a", 0, 0, 0], ["Mn", "9d", 0.5, 0, 0.5], ["O", "6c", 0, 0, 0.2356], ["O", "18h", 0.1491, 0.8509, 0.0904]], "relaxed_in": "r²SCAN+U (U = 3 eV on Cu and 1.7 eV on Mn)", "before_relaxation": {"source": "a calculated one from the Alexandria database", "space_group": "R-3m", "cell": {"a": 5.815, "c": 14.327}, "sites": [["Cu", "3a", 0, 0, 0], ["Mn", "9d", 0.5, 0, 0.5], ["O", "6c", 0, 0, 0.2353], ["O", "18h", 0.1477, 0.8523, 0.0898]]}}, "notes_on_the_results": {"notes": ["The states at the Fermi level are averaged over about 0.1 eV. Its bands overlap so little that this average may be what gives it most of them, so they and the Sommerfeld coefficient are only rough.", "Through its 6 O, Cu shares edges with 6 Mn. Through its 6 O, Mn shares edges with 2 Cu and 4 Mn.", "Another structure of this formula, one from the Materials Project in space group R-3m too but with its atoms arranged differently, lies 6 meV per atom below the crystal. That structure has a formation energy of −1.342 eV per atom and 10.9 Å³ per atom, and is listed with 12 atoms in its primitive cell. On its own mesh of k-points, that structure's gap is zero in r²SCAN+U (a full calculation may find another magnetic order, and a gap that differs by about 1 eV).", "In its magnetic order, a distortion strains the crystal by up to 1.2% and shifts atoms by up to 0.05 Å, which is averaged out in the structure that is given. Before that averaging, Mn has 6 O (2 at 1.88, 2 at 1.90 and 2 at 1.91 Å).", "Occupations of the d shells' natural orbitals, out of 1 for each spin, with U = 3 eV on Cu and 1.7 eV on Mn: Cu, majority 1.00, 0.99 × 2, 0.98, 0.78 and minority 1.00, 0.99 × 2, 0.68, 0.67; Mn, majority 0.99 × 2, 0.97, 0.51, 0.50 and minority 0.33 × 2, 0.14, 0.11, 0.10.", "The electrons with a U may settle in several states, and this is the lowest that a search found in this cell.", "Any gap is under 0.05 eV, as the valence and conduction bands touch or nearly do. They are at most 0.03 eV apart.", "The crystal comes out as a metal with its U, which suits insulators: a U favours moments, and an order of charges or orbitals that would open a gap can be missed."]}, "run_times": {"relaxation_and_ground_state": ["The learned potential PET-OMat, first guess at the structure, which DFT may not use (12 atoms): 13 s on 4 vCPUs (AMD EPYC).", "r²SCAN+U single point, 37 runs: from 7 s to 34 s (both of those: 12 atoms, 4×4×4 k-mesh, spin-polarised) on 4 vCPUs (AMD EPYC), summing to 9.8 min.", "r²SCAN+U single point, 22 runs (spin-polarised): from 8 s (12 atoms, 5×5×5 k-mesh, light settings) to 53 s (24 atoms, 392 k-points) on 16 vCPUs (AMD EPYC), summing to 5.5 min.", "r²SCAN+U search for the lowest filling of the orbitals, 3 runs (spin-polarised, light settings): from 8 s (12 atoms, 16 k-points) to 20 s (24 atoms, 15 k-points) on 4 vCPUs (AMD EPYC), summing to 48 s.", "r²SCAN+U single point, 6 runs (12 atoms): from 11 s (5×5×5 k-mesh, light settings) to 53 s (4×4×4 k-mesh, spin-polarised) on 4 vCPUs (AMD EPYC), summing to 3.5 min.", "r²SCAN+U relaxation, 8 runs (spin-polarised): from 10 s (12 atoms, 300 k-points, 2 steps) to 56 s (24 atoms, 75 k-points, 8 steps) on 16 vCPUs (AMD EPYC), summing to 4.5 min.", "r²SCAN+U single point with band energies, 3 runs (24 atoms, 392 k-points, spin-polarised): from 45 s (bands at 10 k-points) to 99 s (bands at 230 k-points) on 16 vCPUs (AMD EPYC), summing to 3.2 min.", "Together these used 4.5 vCPU-hours."]}}